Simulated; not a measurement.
{"material": "amorphous Al₆₁Si₃₉ oxynitride with 28% N", "family": "silicate glasses and oxynitrides", "design": {"base": "Si", "second": "Al", "second_percent": 61, "third": null, "third_percent": 0, "fourth": null, "fourth_percent": 0, "nitrogen": 28}, "nominal_atomic_percent": {"Al": 24.53, "N": 16.74, "O": 43.05, "Si": 15.68}, "method": "One cell of this glass, which learned potentials quenched from the melt and DFT then relaxed. One cell's values scatter about the glass's. Springs kept the hot anions from pairing. So fast a quench leaves more disorder than a real glass has, and the composition may really crystallise or unmix. VASP then calculated the cells in r²SCAN+rVV10 at one k-point, without spin. A cell counts as relaxed if no force is over 0.15 eV/Å. A learned potential proposes how the ions follow a strain or a field, and directions in which it slides are pinned. That can leave one cell's modulus a fifth too high. The moduli are Voigt's averages, an upper bound. Neighbours are counted within 1.32 times the cation's usual distance to its three nearest anions, and their means are over the cations. The mean bond length averages each kind of bond's median. The formation energy is from the elements' crystals and molecules, whose runs had their own cutoff and k-meshes, with no correction. The electrons' responses are plain r²SCAN's. The spectrum is of independent electrons on a finer mesh, with the empty bands raised by HSE06's shift. Tauc's line is fitted where α is 30,000 to 200,000 per cm, and no gap is given where it ends well below the cells' lowest transitions. The index is at 633 nm, from ε∞ in a finite field, with that spectrum's dispersion.", "check_against_measurements": {"summary": "Against measurements on dense films and bulk glasses of oxides and oxynitrides, this method's mean error, and its root-mean-square error in a change, were: density 1% low and 5% (45 cases); Young's modulus 18% low and 21% (29 cases); index 1% high and 3% (34 cases); dielectric constant κ 3% low and 37% (76 cases); Tauc gap 13% low and 23% (31 cases, and 1 with no value). Over amorphous materials of all sorts, they were 1% high and 2% for 50 bond lengths, and 1% high and 13% for 53 coordination numbers. No formation energy or thermal conductivity was compared.", "properties": {"density": {"bar": "met", "least_change_taken_as_resolved": "12%"}, "Young's modulus": {"bar": "missed, with an error in a change of 21% (23% among films), against a bar of 11% and 64% for predicting no change", "least_change_taken_as_resolved": "26%"}, "refractive index": {"bar": "missed, with an error in a change of 4.1% among films, against a bar of 3.5% and 19% for predicting no change", "least_change_taken_as_resolved": "7%"}, "dielectric constant κ": {"bar": "missed, with an error in a change of 37% (45% among films), against a bar of 15% and 90% for predicting no change", "least_change_taken_as_resolved": "45%"}, "Tauc gap": {"bar": "missed, with an error in a change of 23%, against a bar of 9% and 39% for predicting no change", "least_change_taken_as_resolved": "26%"}, "mean bond length": {"bar": "missed, with an error in a change of 2.7% among films, against a bar of 2% and 22% for predicting no change", "least_change_taken_as_resolved": "4%"}, "mean coordination number": {"bar": "missed, with an error in a change of 13% (15% among films), against a bar of 10% and 69% for predicting no change", "least_change_taken_as_resolved": "17%"}}}, "atoms_in_the_cell": {"Al": 25, "N": 17, "O": 44, "Si": 16}, "density_g_per_cm3": 2.978, "youngs_modulus_gpa": 140.828, "mean_coordination": 4.244, "mean_bond_length_angstrom": 1.781, "formation_energy_ev_per_atom": -2.518, "bulk_modulus_gpa": 115.675, "shear_modulus_gpa": 54.286, "failures": [], "structure_from_the_learned_potential": {"cubic_cell_side_angstrom": 10.49, "positions_angstrom": {"Al": [[9.27, 8.184, 0.376], [2.164, 5.885, 6.764], [7.044, 1.216, 2.128], [1.15, 8.365, 2.452], [7.174, 10.325, 7.278], [4.105, 3.829, 8.34], [3.863, 2.671, 5.018], [1.739, 3.07, 10.391], [4.99, 10.457, 3.673], [8.101, 0.313, 9.754], [9.696, 1.178, 3.994], [4.03, 10.255, 1.248], [4.552, 0.08, 6.338], [2.488, 0.721, 8.926], [7.563, 3.192, 8.629], [4.732, 6.736, 7.107], [0.104, 8.944, 5.105], [8.859, 3.017, 0.65], [7.453, 6.076, 1.621], [9.819, 1.172, 7.502], [0.176, 3.036, 2.443], [5.788, 7.561, 3.808], [8.612, 4.286, 4.107], [1.528, 7.746, 9.086], [5.874, 3.77, 0.242]], "N": [[5.665, 2.867, 8.959], [8.823, 10.013, 8.033], [4.428, 8.752, 3.978], [7.039, 3.605, 4.878], [2.875, 9.997, 5.858], [4.198, 3.505, 3.411], [3.503, 5.782, 1.936], [5.204, 1.264, 5.006], [2.142, 2.181, 5.498], [7.804, 9.231, 0.226], [0.322, 1.19, 2.495], [2.957, 7.174, 10.089], [5.311, 5.82, 4.208], [0.036, 0.261, 5.363], [8.87, 5.779, 5.472], [7.837, 1.196, 3.792], [5.888, 10.252, 2.061]], "O": [[5.878, 9.506, 6.551], [3.301, 7.234, 6.006], [1.9, 4.927, 0.265], [7.274, 7.916, 4.615], [4.105, 0.929, 7.829], [5.021, 7.819, 8.398], [6.011, 4.948, 1.691], [10.31, 8.255, 9.355], [0.968, 6.786, 1.89], [10.468, 9.244, 1.347], [2.976, 2.785, 1.093], [5.623, 2.391, 1.44], [1.179, 0.646, 7.667], [6.263, 5.875, 6.606], [10.132, 3.058, 4.419], [8.898, 3.536, 2.368], [1.256, 4.311, 2.865], [10.34, 2.759, 6.909], [1.417, 4.737, 5.752], [7.6, 3.922, 10.33], [2.666, 2.822, 8.881], [4.7, 3.76, 6.176], [8.695, 6.593, 0.598], [0.102, 3.167, 0.546], [8.266, 5.872, 3.152], [8.126, 1.384, 0.764], [2.293, 9.65, 1.628], [6.448, 0.321, 8.939], [4.878, 8.884, 0.291], [2.734, 9.298, 8.965], [1.213, 6.527, 7.976], [4.072, 0.771, 10.225], [8.765, 1.895, 8.907], [10.455, 8.301, 6.667], [7.503, 1.423, 6.53], [9.726, 8.067, 3.865], [4.514, 4.785, 10.003], [6.405, 7.555, 2.011], [3.662, 5.409, 7.647], [1.648, 8.41, 4.188], [3.764, 0.913, 2.667], [1.342, 0.905, 10.373], [8.091, 4.534, 7.755], [8.306, 7.256, 7.776]], "Si": [[3.106, 8.573, 4.99], [6.903, 1.887, 5.052], [0.796, 3.26, 5.711], [8.057, 5.875, 6.929], [3.996, 8.319, 9.497], [4.721, 5.016, 2.853], [5.853, 4.692, 5.396], [1.796, 5.435, 1.929], [5.139, 1.268, 9.067], [4.076, 2.432, 2.151], [1.604, 0.643, 6.013], [0.923, 0.191, 1.305], [9.449, 8.426, 7.896], [3.388, 5.717, 0.214], [8.569, 7.005, 4.333], [6.443, 8.957, 1.113]]}}, "structure_relaxed_by_dft": {"cubic_cell_side_angstrom": 10.483, "positions_angstrom": {"Al": [[9.27, 8.17, 0.38], [2.161, 5.89, 6.765], [7.038, 1.212, 2.129], [1.129, 8.357, 2.456], [7.169, 10.319, 7.282], [4.104, 3.825, 8.315], [3.856, 2.672, 5.017], [1.737, 3.066, 10.38], [4.988, 10.447, 3.673], [8.103, 0.309, 9.754], [9.682, 1.171, 3.996], [4.022, 10.241, 1.252], [4.548, 0.085, 6.339], [2.483, 0.723, 8.922], [7.561, 3.185, 8.624], [4.733, 6.74, 7.098], [0.111, 8.93, 5.097], [8.856, 3.014, 0.642], [7.445, 6.061, 1.612], [9.811, 1.176, 7.494], [0.17, 3.038, 2.445], [5.797, 7.555, 3.805], [8.606, 4.283, 4.101], [1.527, 7.739, 9.083], [5.868, 3.768, 0.242]], "N": [[5.665, 2.865, 8.944], [8.823, 10.009, 8.027], [4.435, 8.741, 3.977], [7.038, 3.6, 4.882], [2.874, 9.994, 5.85], [4.195, 3.502, 3.411], [3.495, 5.776, 1.932], [5.197, 1.267, 5.002], [2.137, 2.185, 5.495], [7.803, 9.216, 0.221], [0.316, 1.194, 2.502], [2.962, 7.168, 10.067], [5.306, 5.817, 4.212], [0.03, 0.257, 5.367], [8.868, 5.774, 5.465], [7.825, 1.185, 3.795], [5.881, 10.242, 2.057]], "O": [[5.876, 9.505, 6.544], [3.296, 7.234, 6.003], [1.901, 4.92, 0.257], [7.288, 7.92, 4.603], [4.1, 0.922, 7.83], [5.029, 7.822, 8.389], [6.002, 4.941, 1.692], [10.304, 8.256, 9.352], [0.955, 6.781, 1.878], [10.454, 9.246, 1.344], [2.966, 2.784, 1.095], [5.618, 2.383, 1.436], [1.174, 0.652, 7.665], [6.265, 5.877, 6.599], [10.123, 3.058, 4.411], [8.885, 3.532, 2.364], [1.251, 4.309, 2.864], [10.325, 2.76, 6.897], [1.42, 4.746, 5.739], [7.592, 3.917, 10.323], [2.67, 2.813, 8.874], [4.703, 3.747, 6.185], [8.688, 6.578, 0.586], [0.105, 3.164, 0.55], [8.259, 5.867, 3.144], [8.113, 1.386, 0.763], [2.288, 9.641, 1.632], [6.448, 0.325, 8.94], [4.878, 8.876, 0.292], [2.725, 9.301, 8.968], [1.198, 6.516, 7.979], [4.068, 0.767, 10.225], [8.769, 1.894, 8.911], [10.438, 8.286, 6.654], [7.491, 1.427, 6.538], [9.738, 8.057, 3.84], [4.518, 4.782, 9.996], [6.4, 7.543, 2.009], [3.665, 5.412, 7.637], [1.654, 8.403, 4.181], [3.762, 0.91, 2.674], [1.339, 0.914, 10.368], [8.075, 4.532, 7.753], [8.295, 7.254, 7.775]], "Si": [[3.111, 8.571, 4.983], [6.899, 1.884, 5.053], [0.794, 3.269, 5.703], [8.055, 5.873, 6.924], [3.996, 8.317, 9.485], [4.713, 5.017, 2.855], [5.85, 4.685, 5.392], [1.788, 5.431, 1.921], [5.135, 1.268, 9.068], [4.069, 2.428, 2.15], [1.601, 0.644, 6.012], [0.924, 0.2, 1.312], [9.443, 8.421, 7.893], [3.389, 5.716, 0.208], [8.578, 6.995, 4.323], [6.441, 8.948, 1.11]]}}, "run_times": ["melt and quench on the learned potential PET-MAD-S 1.6 (with VASP's single points, to correct its pressure), 6 runs (102 atoms): 7,107 to 10,899 s each on 4 vCPUs (AMD EPYC).", "r²SCAN+rVV10 relaxation in VASP, 6 runs (102 atoms): 229 to 394 s each on 16 vCPUs (AMD EPYC).", "r²SCAN response to a field in VASP, 4 runs (102 atoms): 400 to 1,722 s each on 16 vCPUs (AMD EPYC, Intel Xeon).", "r²SCAN+rVV10 force constants in VASP, 4 runs (102 atoms): 457 to 597 s each on 16 vCPUs (AMD EPYC, Intel Xeon).", "r²SCAN+rVV10 elastic constants in VASP, 5 runs (102 atoms): 563 to 1,235 s each on 16 vCPUs (AMD EPYC, Intel Xeon).", "HSE06 levels in VASP, 4 runs (102 atoms): 86 to 411 s each on 16 vCPUs (AMD EPYC, Intel Xeon).", "r²SCAN optical spectrum in VASP, 4 runs (102 atoms): 428 to 700 s each on 16 vCPUs (AMD EPYC, Intel Xeon).", "r²SCAN+rVV10 elastic constants in VASP, with no result: 610 s on 16 vCPUs (Intel Xeon)."]}